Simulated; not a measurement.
{"formula": "NbVCo2", "space_group": "P4/mmm", "property": "electric field gradients and quadrupole couplings", "method": {"name": "r²SCAN", "program": "dft", "known_error": "In our tests on 74 crystals, none a known magnet or with a U, 83 quadrupole couplings lay typically 10% from the measured ones, but small ones can be far off, and in four salts with nearly degenerate d orbitals Fe's Mössbauer splittings were mostly 1.6 to 3 times too large."}, "notes": ["The gradients are for atoms at rest. Vzz is the tensor's principal value of largest size. A coupling is the size of eQVzz/h, for the isotope's tabulated quadrupole moment Q (Stone, IAEA, INDC(NDS)-0833, 2021).", "The gradients are those of the magnetic state, whose order, uneven filling of the orbitals or slight distortion can give a site a gradient or an asymmetry that the structure's symmetry forbids. Where it makes a site's atoms differ, the largest is given. An NQR line leaves out the hyperfine field of that order, which would split it.", "The remaining notes are on the crystal's structure and ground state.", "r²SCAN puts the magnetic metals Cr, Fe and Co too low in energy beside many of their compounds, so one that has been made can seem unstable, most of all where that element is among its competing phases.", "r²SCAN can give a metal moments that are too large, or that the real one lacks, and can choose the wrong order."], "caution": "Some of these results are doubtful; see the notes after them.", "structure": {"cell": {"a": 2.978, "c": 6.021}, "sites": [["Nb", "1a", 0, 0, 0], ["V", "1b", 0, 0, 0.5], ["Co", "2h", 0.5, 0.5, 0.2682]], "relaxed_in": "r²SCAN", "starting_structure": "a calculated one from the Alexandria database"}, "values": {"sites": {"Nb": {"Vzz_1e21_V_per_m2": -0.35, "asymmetry": 0.0, "Vzz_axis": "along c", "isotope": "93Nb", "quadrupole_coupling_size_MHz": 2.69, "highest_NQR_line_MHz": 0.448}, "V": {"Vzz_1e21_V_per_m2": -0.17, "asymmetry": 0.0, "isotope": "51V", "quadrupole_coupling_size_MHz": 0.213, "highest_NQR_line_MHz": 0.046}, "Co": {"Vzz_1e21_V_per_m2": -0.15, "asymmetry": 0.0, "isotope": "59Co", "quadrupole_coupling_size_MHz": 1.53, "highest_NQR_line_MHz": 0.329}}}, "ground_state": {"method": "r²SCAN", "program": "dft", "energy_above_hull_meV_per_atom": 26, "magnetic_order": "ferromagnetic", "kind_of_order_is_decided_in_this_method": false}, "notes_on_the_results": {"notes": ["At Nb, a coarser mesh of k-points changes the gradient by 9%.", "By Löwdin's projections, Nb's d orbitals hold 4.52 electrons, and dxy + dx²−y² − (dxz + dyz)/2 − dz² is +0.01, with z along the axis of Vzz. These counts move charge from anions to cations, so they compare only between sites with like neighbours, and to about 0.03 electron. A positive imbalance makes Vzz more positive, but uneven p orbitals, which aren't counted, often outweigh it.", "At V and Co, a coarser mesh of k-points may change the gradient by up to a quarter, or by 0.04 × 10²¹ V/m² where it is small.", "The remaining notes are on the crystal's structure and ground state.", "The magnetic order is undecided, since the lowest states are too close to rank with confidence."]}, "run_times": {"this_property": ["r²SCAN single point with electric field gradients, 2 runs (4 atoms, spin-polarised): 40 s (7,056 k-points) and 87 s (18,772 k-points) on 16 vCPUs (AMD EPYC).", "r²SCAN single point (4 atoms, 3,872 k-points, spin-polarised): 89 s on 4 vCPUs (AMD EPYC).", "Together these used 40 vCPU-minutes."]}}